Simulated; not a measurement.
{"formula": "Pb7SnTe8", "space_group": "Fm-3m", "property": "vacancy", "of": {"defect": "Te vacancy", "site": ["Te", "24e", 0.2527, 0, 0], "charge": 0}, "method": {"name": "r²SCAN+rVV10 supercell, relaxed in a fixed cell", "program": "dft", "known_error": "In 25 pure metals the vacancy's energy was 0.3 eV from the measured one on average and up to 1.1 eV off, and five vacancies other than O's in compounds with a gap were 0.2 to 1.1 eV too low; no alloy or metallic compound was checked, and of magnetic compounds only two oxides, whose O vacancies were 0.3 and 0.9 eV too high."}, "notes": ["It is in a supercell of 64 atoms that repeats every 12.9 Å.", "In the compound the chemical potential of Te is at most its element's, and wherever it is lower, the vacancy costs less by as much.", "Only the neutral defect was calculated, though in a crystal with a gap a charged one may cost less.", "An element's sites are numbered in the order in which the structure lists them.", "The values leave out spin–orbit coupling.", "The remaining notes are on the crystal's structure and ground state.", "Without spin–orbit coupling, the gap in r²SCAN+rVV10 of a compound of Pb, Bi or Po can be far wider than the real one, as it is in PbTe and Bi₂Te₃.", "With spin–orbit coupling a gap in r²SCAN+rVV10 is usually too narrow, so it needn't be nearer the real one than the gap without."], "structure": {"cell": {"a": 12.943}, "sites": [["Pb", "4a", 0, 0, 0], ["Pb", "24d", 0, 0.25, 0.25], ["Sn", "4b", 0.5, 0.5, 0.5], ["Te", "8c", 0.25, 0.25, 0.25], ["Te", "24e", 0.2527, 0, 0]], "relaxed_in": "r²SCAN+rVV10", "starting_structure": "an ordered model of a disordered alloy, made by putting other elements into a structure from the Materials Project or the Crystallography Open Database and relaxing it with the learned potential PET-OMat"}, "values": {"formation_energy_with_its_atom_put_in_its_element_eV": 2.34, "element_as": "trigonal Te (space group P3_121)", "change_of_net_moment_muB": 0.0}, "ground_state": {"method": "r²SCAN+rVV10", "program": "dft", "energy_above_hull_meV_per_atom": 2, "magnetic_order": "none"}, "notes_on_the_results": {"notes": ["Of the sites that DFT relaxed, the cheapest is Te2. With no atom moved, it would take 2.82 eV in a run without spin, and perhaps far less with spin.", "Relaxing moves the nearest atoms: 1 Sn by 0.14 Å outwards; 5 Pb by between 0.50 Å inwards and 0.15 Å outwards.", "The crystal's gap in r²SCAN+rVV10 is 0.59 eV, and the vacancy leaves no level deep in it, and no free electrons or holes. Its filled levels lie in the valence band or near it, so any electrons that it frees lie that low, which doesn't rule out a deep donor.", "A learned potential (PET-OMat) gave DFT its first guesses. It also pushed the atoms around this vacancy to look for other minima, and found two low ones. One of those led DFT to the form that counts. Such a search can miss a still lower one. Also relaxed: Te2 from another pushed guess, 0.02 eV higher (its largest move is Sn's 0.68 Å and its shortest new contact is Pb–Sn at 3.56 Å); Te1 from a pushed guess, 0.03 eV higher (its largest move is Pb's 0.54 Å); Te2 from its first guess, 0.25 eV higher (its largest move is Pb's 0.60 Å); Te1 from its first guess, 0.37 eV higher."]}, "run_times": {"this_property": ["The learned potential PET-OMat, relaxations of a supercell with a vacancy (63 atoms, 2 defect positions): 51 s on 16 vCPUs (AMD EPYC).", "r²SCAN+rVV10 relaxation in a fixed cell, 3 runs (4 k-points): from 94 s (64 atoms, 5 steps) to 3.2 min (63 atoms, 10 steps) on 4 vCPUs (Intel Xeon 6975P-C), summing to 6.6 min.", "r²SCAN+rVV10 relaxation in a fixed cell, 5 runs (63 atoms, 4 k-points): from 20 s (4 steps) to 48 s (8 steps) on 16 vCPUs (AMD EPYC), summing to 3.2 min.", "r²SCAN+rVV10 single point, 14 runs: from 7 s (16 atoms, 16 k-points) to 2.8 min (63 atoms, 4 k-points, spin-polarised) on 4 vCPUs, summing to 21 min.", "r²SCAN+rVV10 single point, 2 runs (63 atoms, 4 k-points, spin-polarised): 23 to 67 s each on 16 vCPUs.", "r²SCAN+rVV10 single point, 6 runs: from 4 s (63 atoms, 4 k-points, spin-polarised) to 6 s (63 atoms, 3×3×3 k-mesh) on one H100 GPU, summing to 30 s.", "Together these used 3.3 vCPU-hours and 30 s of an H100.", "Its runs, timed or not, include those on the perfect crystal, but not any shared ones behind its element's energy."]}}